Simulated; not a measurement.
{"material": "Pd16S7", "space_group": "I-43m (217)", "method": "Plane-wave PAW DFT in our DFT code, on a perfect, fully ordered crystal, which may really be disordered, or stable only at another pressure or temperature. The main method, r²SCAN, relaxed it at 0 K within its space group, and searched its primitive cell for a lower electronic or magnetic state. Its Fermi surface is in r²SCAN, PBEsol, LAK (the meta-GGA of Lebeda, Aschebrock and Kümmel), HSE06 and r²SCAN with spin–orbit coupling, all from that structure and any moments, with no further search. Spin–orbit coupling is left out unless it's named. The interpolated bands were cut into sheets at a row of energies, for a thermal mean at 295 K, and Chambers's formula was summed over the electrons' semiclassical orbits on them, without magnetic breakdown. Except in any section on phonons, the scattering isn't calculated. Every state is assumed to have either the same mean free path λ or the same relaxation time, whose size then cancels from the weak-field Hall coefficient. In r²SCAN, PBEsol, LAK, HSE06 and r²SCAN with spin–orbit coupling the sheets are the program's coarser ones, since the run with the usual ones failed. The Hall tensors for assumed scattering in r²SCAN, PBEsol, LAK, HSE06 and r²SCAN with spin–orbit coupling, at 295 K, and any bands' parts of them, come instead from further runs, in which our own code summed the weak-field limit of Chambers's formula over the sheets' triangles, with no orbits. Those sheets were cut at the usual accuracy. In LAK that sum took a denser row of energies, since its terms change sharply with energy.", "definitions": "The Hall tensor R is that of E = (R B) × J, and is negative for electrons. Its mean is a third of its trace. The Hall density is 1/|eR|, from that mean, and counts the carriers only for a single round pocket. ρλ is the resistivity times an equal path, and its mean is that of the mean conductivity. The Hall mobility is the size of the mean R over the mean resistivity, so in an anisotropic metal it mixes directions. It's left out where the anisotropy is extreme, or puts it above the mobility for every choice of axes. The ballistic conductance is per area of the named plane. x lies along a, y in the plane of a and b, and z at right angles to both.", "tests": "Our tests, as shares of a Hall tensor's largest component (or of 0.5e-10 m³/C, if that is more), for assumed scattering: in the main method, finer meshes and sheets moved about 4,000 metals' tensors at 0 K by a median 0.3%, about one in 100 by over 10%, and the worst by 56%. Our own sum over the triangles stands in for the orbits where the usual sheets failed, where ρλ differs over tenfold between directions, or where the tensors at 0 and 295 K lie very far apart. In PBEsol, VASP with BoltzTraP2 repeated 131 cells of up to 8 atoms within a median 2.5% for equal paths and 5% for equal times, though a tenth were over about 20% off, and the worst 73%. The finer settings moved the mean transverse magnetoresistance at 100 T nm by a median 0.3% of itself and up to 20%, where it's over 0.001%. HSE06's k-mesh is twice as coarse as the others', and neither it nor the phonons' meshes were tested.", "lab_check": "Our Hall coefficients missed their lab check, which was fixed beforehand for equal paths. In 15 nonmagnetic compounds at room temperature, two of them silicides and none an aluminide, the main method's differed from the measured ones by a median 59%, with one sign wrong, and 5 of 14 elements' signs were wrong too. For equal times the compounds' differed by 57%, with no sign wrong. With the phonons' own scattering they differed by 39%, with no sign wrong, in the 14 that gave a value. Most of the measurements are of films or were read off figures, and three doubtful ones were left out. Other studies of three of our worst misses, which we looked for only afterwards, differ from those used by up to tenfold and lie nearer to ours, so these figures may overstate our errors up to twofold.", "series": ["The Pd–S system: Hall coefficients"], "doubts": ["Some of these results are doubtful; see the notes after them."], "with_the_phonons'_scattering": "Its phonons weren't calculated, so its stability is unchecked too.", "Hall_coefficient_at_295_K_for_assumed_scattering_1e-10_m3_C": {"r²SCAN": {"equal_mean_free_paths": 2.78, "equal_relaxation_times": 13.1}, "PBEsol": {"equal_mean_free_paths": 4.59, "equal_relaxation_times": 14.6}, "LAK": {"equal_mean_free_paths": 1.2, "equal_relaxation_times": 11.1}, "HSE06": {"equal_mean_free_paths": 3.0, "equal_relaxation_times": 12.7}, "r²SCAN with spin–orbit coupling": {"equal_mean_free_paths": 3.72, "equal_relaxation_times": 15.9}}, "its_mean_for_equal_paths": {"sign": "All 5 methods with a value have it positive, though they share that assumption.", "range_across_methods_1e-10_m3_C": 3.39, "as_percent_of_their_mean_size": 110.0}, "from_that_mean": {"r²SCAN": {"sign": "as of holes", "Hall_density_1e22_per_cm3": 2.24, "Hall_density_per_atom": 0.354, "Hall_mobility_for_each_nm_of_path_cm2_V_s": 1.03}, "PBEsol": {"sign": "as of holes", "Hall_density_1e22_per_cm3": 1.36, "Hall_density_per_atom": 0.215, "Hall_mobility_for_each_nm_of_path_cm2_V_s": 1.74}, "LAK": {"sign": "as of holes", "Hall_density_1e22_per_cm3": 5.21, "Hall_density_per_atom": 0.823, "Hall_mobility_for_each_nm_of_path_cm2_V_s": 0.432}, "HSE06": {"sign": "as of holes", "Hall_density_1e22_per_cm3": 2.08, "Hall_density_per_atom": 0.328, "Hall_mobility_for_each_nm_of_path_cm2_V_s": 0.989}, "r²SCAN with spin–orbit coupling": {"sign": "as of holes", "Hall_density_1e22_per_cm3": 1.68, "Hall_density_per_atom": 0.265, "Hall_mobility_for_each_nm_of_path_cm2_V_s": 1.25}}, "by_band_in_r²SCAN_for_equal_paths": {"about": "The bands near the Fermi level, upwards in energy, but for those with next to no part. Two that a screw axis sticks together on a face of the zone count as one.", "bands": [{"percent_of_the_conductivity": 0.0, "part_of_the_mean_Hall_coefficient_1e-10_m3_C": 0.014}, {"percent_of_the_conductivity": 14.7, "part_of_the_mean_Hall_coefficient_1e-10_m3_C": 2.45}, {"percent_of_the_conductivity": 26.2, "part_of_the_mean_Hall_coefficient_1e-10_m3_C": 5.05}, {"percent_of_the_conductivity": 57.5, "part_of_the_mean_Hall_coefficient_1e-10_m3_C": -4.06}, {"percent_of_the_conductivity": 1.5, "part_of_the_mean_Hall_coefficient_1e-10_m3_C": -0.603}, {"percent_of_the_conductivity": 0.1, "part_of_the_mean_Hall_coefficient_1e-10_m3_C": -0.067}]}, "magnetoresistance": {"about": "The rise of the resistivity in a field, in % and to no finer than 0.001, for equal paths. It depends only on the field times the path. A mean is over fields and currents along x, y and z. These values have no lab check.", "transverse_mean": {"r²SCAN": {"100 T nm": 2.8, "1000 T nm": 65.0}, "PBEsol": {"100 T nm": 2.8, "1000 T nm": 63.0}, "LAK": {"100 T nm": 2.7, "1000 T nm": 66.0}, "HSE06": {"100 T nm": 2.6, "1000 T nm": 67.0}, "r²SCAN with spin–orbit coupling": {"100 T nm": 2.7, "1000 T nm": 63.0}}, "longitudinal_mean": {"r²SCAN": {"100 T nm": 1.8, "1000 T nm": 29.0}, "PBEsol": {"100 T nm": 1.9, "1000 T nm": 32.0}, "LAK": {"100 T nm": 1.7, "1000 T nm": 29.0}, "HSE06": {"100 T nm": 1.7, "1000 T nm": 27.0}, "r²SCAN with spin–orbit coupling": {"100 T nm": 1.8, "1000 T nm": 29.0}}}, "Fermi_surface": {"r²SCAN": {"rho_lambda_1e-16_ohm_m2": 27.1, "mean_speed_1e5_m_s": 1.92, "ballistic_conductance_1e15_S_m2": {"(001)": 0.275, "(110)": 0.278, "(111)": 0.273}}, "PBEsol": {"rho_lambda_1e-16_ohm_m2": 26.3, "mean_speed_1e5_m_s": 1.91, "ballistic_conductance_1e15_S_m2": {"(001)": 0.286, "(110)": 0.285, "(111)": 0.279}}, "LAK": {"rho_lambda_1e-16_ohm_m2": 27.7, "mean_speed_1e5_m_s": 1.86, "ballistic_conductance_1e15_S_m2": {"(001)": 0.266, "(110)": 0.272, "(111)": 0.269}}, "HSE06": {"rho_lambda_1e-16_ohm_m2": 30.3, "mean_speed_1e5_m_s": 2.28, "ballistic_conductance_1e15_S_m2": {"(001)": 0.236, "(110)": 0.248, "(111)": 0.255}}, "r²SCAN with spin–orbit coupling": {"rho_lambda_1e-16_ohm_m2": 29.7, "mean_speed_1e5_m_s": 1.77, "ballistic_conductance_1e15_S_m2": {"(001)": 0.253, "(110)": 0.252, "(111)": 0.249}}}, "at_0_K": {"Hall_coefficient_1e-10_m3_C": {"r²SCAN": {"equal_mean_free_paths": -5.8, "equal_relaxation_times": 9.95}}, "largest_change_of_a_component_with_finer_meshes_and_sheets_in_r²SCAN": {"equal_mean_free_paths": {"1e-10_m3_C": 0.022, "percent_of_the_largest_component": 0.4}, "equal_relaxation_times": {"1e-10_m3_C": 0.012, "percent_of_the_largest_component": 0.1}}}, "copper_calculated_likewise": {"Hall_coefficient_at_295_K_1e-10_m3_C": {"with_the_phonons'_scattering": {"r²SCAN": -0.399, "PBEsol": -0.389, "RPBE": -0.477}, "equal_mean_free_paths": {"r²SCAN": -0.357, "PBEsol": -0.358, "LAK": -0.35, "HSE06": -0.375}, "equal_relaxation_times": {"r²SCAN": -0.452, "PBEsol": -0.453, "LAK": -0.444, "HSE06": -0.472}}, "transverse_magnetoresistance_at_100_T_nm_percent": {"r²SCAN": 0.027, "PBEsol": 0.027, "LAK": 0.027, "HSE06": 0.028}}, "structure_in_r²SCAN": {"conventional_cell": {"lengths_A": [8.9868, 8.9868, 8.9868], "angles_deg": [90.0, 90.0, 90.0]}, "primitive_vectors_A": [[-4.4934, 4.4934, 4.4934], [4.4934, -4.4934, 4.4934], [4.4934, 4.4934, -4.4934]], "fractional_sites": [["Pd", 0.2316, 0.2316, 0.2316], ["Pd", 0.0, 0.0, 0.7684], ["Pd", 0.0, 0.7684, 0.0], ["Pd", 0.7684, 0.0, 0.0], ["Pd", 0.5863, 0.5863, 0.3382], ["Pd", 0.2481, 0.2481, 0.6618], ["Pd", 0.7519, 0.4137, 0.0], ["Pd", 0.4137, 0.7519, 0.0], ["Pd", 0.3382, 0.5863, 0.5863], ["Pd", 0.6618, 0.2481, 0.2481], ["Pd", 0.0, 0.7519, 0.4137], ["Pd", 0.0, 0.4137, 0.7519], ["Pd", 0.5863, 0.3382, 0.5863], ["Pd", 0.2481, 0.6618, 0.2481], ["Pd", 0.4137, 0.0, 0.7519], ["Pd", 0.7519, 0.0, 0.4137], ["S", 0.0, 0.5, 0.5], ["S", 0.5, 0.0, 0.5], ["S", 0.5, 0.5, 0.0], ["S", 0.6876, 0.6876, 0.6876], ["S", 0.0, 0.0, 0.3124], ["S", 0.0, 0.3124, 0.0], ["S", 0.3124, 0.0, 0.0]]}, "notes_on_the_results": {"doubts": ["In HSE06 the program warned of a possible lower state, with a gap or unpaired spins, though true metals can get that warning too. None was searched for.", "In r²SCAN its bands' parts of the mean Hall coefficient for equal paths nearly cancel, so unequal scattering could change even its sign."]}, "run_times": ["r²SCAN relaxation of the crystal, with a search for lower electronic states, in our DFT code (23 atoms): 147 s on 32 vCPUs (AMD EPYC).", "r²SCAN Fermi sheets at 295 K, with their orbits in a magnetic field, in our DFT code, in which at least one calculation stopped for want of memory: 259 s on 16 vCPUs (Intel Xeon).", "r²SCAN Fermi sheets at 295 K, with their orbits in a magnetic field, in our DFT code (23 atoms): 53 s on 16 vCPUs (Intel Xeon).", "r²SCAN Fermi sheets at 0 K, with their orbits in a magnetic field, in our DFT code, 2 runs (23 atoms): 30 to 251 s each on 16 vCPUs (AMD EPYC, Intel Xeon).", "PBEsol Fermi sheets at 295 K, with their orbits in a magnetic field, in our DFT code, in which at least one calculation stopped for want of memory: 123 s on 16 vCPUs (AMD EPYC).", "PBEsol Fermi sheets at 295 K, with their orbits in a magnetic field, in our DFT code (23 atoms): 49 s on 16 vCPUs (Intel Xeon).", "LAK Fermi sheets at 295 K, with their orbits in a magnetic field, in our DFT code, in which at least one calculation stopped for want of memory: 289 s on 16 vCPUs (Intel Xeon).", "LAK Fermi sheets at 295 K, with their orbits in a magnetic field, in our DFT code (23 atoms): 121 s on 16 vCPUs (Intel Xeon).", "HSE06 Fermi sheets at 295 K, with their orbits in a magnetic field, in our DFT code, in which at least one calculation stopped for want of memory: 486 s on 16 vCPUs (Intel Xeon).", "HSE06 Fermi sheets at 295 K, with their orbits in a magnetic field, in our DFT code (23 atoms): 227 s on 16 vCPUs (Intel Xeon).", "r²SCAN with spin–orbit coupling Fermi sheets at 295 K, with their orbits in a magnetic field, in our DFT code, in which at least one calculation stopped for want of memory: 459 s on 16 vCPUs (AMD EPYC).", "r²SCAN with spin–orbit coupling Fermi sheets at 295 K, with their orbits in a magnetic field, in our DFT code (23 atoms): 365 s on 16 vCPUs (Intel Xeon).", "r²SCAN Fermi sheets at 295 K, for the sum over their triangles, in our DFT code (23 atoms): 272 s on 16 vCPUs (AMD EPYC).", "PBEsol Fermi sheets at 295 K, for the sum over their triangles, in our DFT code (23 atoms): 577 s on 16 vCPUs (Intel Xeon).", "LAK Fermi sheets at 295 K, for the sum over their triangles, in our DFT code, 2 runs (23 atoms): 292 to 444 s each on 16 vCPUs (AMD EPYC).", "HSE06 Fermi sheets at 295 K, for the sum over their triangles, in our DFT code (23 atoms): 1,826 s on 16 vCPUs (Intel Xeon).", "r²SCAN with spin–orbit coupling Fermi sheets at 295 K, for the sum over their triangles, in our DFT code, in which at least one calculation stopped for want of memory: 413 s on 16 vCPUs (Intel Xeon).", "r²SCAN with spin–orbit coupling Fermi sheets at 295 K, for the sum over their triangles, in our DFT code (23 atoms): 1,036 s on 32 vCPUs (Intel Xeon)."]}